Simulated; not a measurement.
{"formula": "NbS4I", "space_group": "C2/c", "property": "plasma frequency and Fermi velocity", "method": {"name": "r²SCAN+rVV10", "program": "The DFT code and BoltzTraP2 26.3.1", "known_error": "In our tests on 28 metals, its plasma frequencies missed the measured ones by 13% in the median and were mostly too high, most of all in the magnets Fe and FeSn, at 1.7 and 2.6 times the measured."}, "caution": "Some of these results are doubtful; see the notes after them.", "values": {"plasma_frequency_eV": null, "rms_fermi_velocity_1e5_m_per_s": null, "resistivity_times_mean_free_path_1e-16_ohm_m2": null}, "structure": {"cell": {"a": 9.622, "b": 10.948, "c": 6.24, "beta": 109.51}, "sites": [["Nb", "4e", 0, 0.0004, 0.25], ["S", "8f", 0.0412, 0.1753, 0.5221], ["S", "8f", 0.1753, 0.1118, 0.0904], ["I", "4e", 0, 0.4863, 0.25]], "relaxed_in": "r²SCAN+rVV10", "starting_structure": "a calculated one from the Open Quantum Materials Database"}, "ground_state": {"method": "r²SCAN+rVV10", "program": "dft", "energy_above_hull_meV_per_atom": 16, "magnetic_order": "none"}, "notes_on_the_results": {"notes": ["The sums over the Fermi surface are at 300 K, without spin–orbit coupling. The plasma frequency is Drude's, unscreened. All electrons are taken to have one mean free path λ, which isn't calculated. Correlations that make electrons heavier are left out. The figures below failed a check, so they are only a guide, and aren't given as values.", "The plasma frequency is 3.23 eV along c, 0.51 along b and 0.18 normal to the bc plane, with a root mean square of 1.89. The root-mean-square velocity is 6.13 × 10⁵ m/s. On their own k-mesh, these sums have 0.094 states per eV and atom at the Fermi level.", "The resistivity times λ is 34.0 × 10⁻¹⁶ Ω m² along c, 676 along b and 4600 normal to the bc plane, with a harmonic mean of 96.4. A product of over 999 isn't given as a value, since it is only rough, and the k-mesh's noise can make it far too low.", "These figures aren't settled: between the two densest k-meshes that were used, the lowest, the middle and the highest plasma frequency differ by 0.01, 0.06 and 0.50 eV, and their root mean square by 15%.", "A plasma frequency under 0.2 eV may be mostly the k-mesh's noise.", "These figures fail our check of the slopes at some points, where the interpolated ones are about 9% too shallow.", "The remaining notes are on the crystal's structure and ground state.", "The ground state's bands, in r²SCAN+rVV10, touch or overlap only slightly, and that functional can close a real gap."]}, "run_times": {"this_property": ["r²SCAN+rVV10 single point with band energies, 19 runs (12 atoms, 80 k-points): from 9 s (bands at 320 k-points) to 93 s (bands at 1,632 k-points) on 16 vCPUs, summing to 13 min.", "BoltzTraP2, band interpolation and Boltzmann transport, 4 runs (12 atoms, 2 bands): from 2 s (84 irreducible k-points) to 9 s (1,506 irreducible k-points) on 4 vCPUs (Intel Xeon), summing to 16 s.", "BoltzTraP2, band interpolation and Boltzmann transport, 2 runs (12 atoms, 2 bands): 37 s (4,061 irreducible k-points) and 5.9 min (11,424 irreducible k-points) on 32 vCPUs (Intel Xeon).", "Together these used 7.1 vCPU-hours."]}}